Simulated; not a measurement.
{"formula": "CaCd2P2", "space_group": "P-3m1", "property": "dielectric response", "method": {"name": "r²SCAN perturbation theory, at 0 K", "program": "dft", "known_error": "In our tests against measurements, in r²SCAN, electronic permittivities of main-group and closed-shell compounds were typically 4% too high (65 crystals), and static ones from 20 to 40 were 16% off (20, mostly measured at room temperature)."}, "notes": ["In our tests on crystals that have gaps under 1.5 eV and no Pb or Bi, the electronic permittivity was up to 40% off.", "The indices and the reflectance, at normal incidence, hold well below the gap and above the vibrations, and the polarisability is by Clausius and Mossotti's relation. A single permittivity is a mean over directions, and the single index and the reflectance follow from the mean electronic permittivity. The principal indices are listed lowest first, and the birefringence is their spread.", "Tensors have x along a and y in the plane of a and b, and a Born tensor is that of the atom at its site's listed position, with a row for each direction of the field.", "The listed frequencies are harmonic, at Γ and transverse, with each degenerate set given once. Stability away from Γ wasn't calculated.", "The remaining notes are on the crystal's structure and ground state.", "The gap in r²SCAN is typically 20 to 30% too narrow, by our tests."], "caution": "Some of these results are doubtful; see the notes after them.", "structure": {"cell": {"a": 4.288, "c": 7.043}, "sites": [["Ca", "1a", 0, 0, 0], ["Cd", "2d", "1/3", "2/3", 0.3617], ["P", "2d", "1/3", "2/3", 0.7592]], "relaxed_in": "r²SCAN", "starting_structure": "a measured one from the Crystallography Open Database"}, "values": {"static_permittivity": 20.2, "electronic_permittivity": 9.91, "ionic_permittivity": 10.2, "refractive_index": 3.15, "principal_refractive_indices": [3.1, 3.171, 3.171], "birefringence": 0.071, "reflectance_below_the_gap": 0.268, "electronic_polarisability_Å3_per_formula_unit": 20.0, "static_permittivity_tensor": [[18.0, 0, 0], [0, 18.0, 0], [0, 0, 24.5]], "electronic_permittivity_tensor": [[10.1, 0, 0], [0, 10.1, 0], [0, 0, 9.61]], "born_charges_e": [{"site": "Ca", "mean": 2.71, "tensor": [[2.48, 0, 0], [0, 2.48, 0], [0, 0, 3.15]]}, {"site": "Cd", "mean": 1.97, "tensor": [[2.09, 0, 0], [0, 2.09, 0], [0, 0, 1.74]]}, {"site": "P", "mean": -3.33, "tensor": [[-3.33, 0, 0], [0, -3.33, 0], [0, 0, -3.31]]}], "infrared_active_frequencies_cm-1": [135, 166, 200, 234], "permittivity_that_each_adds": [0.29, 4.11, 0.86, 4.99], "other_optical_frequencies_cm-1": [77, 101, 247, 256], "highest_polar_longitudinal_frequency_cm-1": 309}, "ground_state": {"method": "r²SCAN", "program": "dft", "energy_above_hull_meV_per_atom": 0, "magnetic_order": "none"}, "notes_on_the_results": {"notes": ["The k-mesh may be coarse for the vibrations. It wasn't refined further, since a small error in their forces would change the static permittivity by under 4%.", "The least direct gap is only 1.34 eV in r²SCAN, whose gaps are usually too narrow, so the electronic permittivity and the figures that grow with it may be too large. In our tests r²SCAN's ε∞ was 7% above measurement in GaAs, but 29% in Cu₂O, whose band edge has d states.", "Of the 10.2 that the ions add to the mean permittivity, 4.99 comes from the vibration at 234 cm⁻¹ (kinetic energy 80% P and 12% Cd), 4.11 from that at 166 cm⁻¹ (80% P and 20% Cd) and 0.86 from that at 200 cm⁻¹ (88% Ca and 11% Cd). The lowest vibration that adds 0.1 or more is at 135 cm⁻¹ (80% Ca and 19% Cd), and adds 0.29. The polar vibrations' mean frequency, weighted by what each adds and taken over inverse squares, is 192 cm⁻¹.", "The lowest optical vibration's kinetic energy is 86% Cd and 14% P, and the highest one's 100% P.", "The structure's symmetry forbids piezoelectricity."]}, "run_times": {"this_property": ["r²SCAN DFPT Γ-point phonons, permittivity and Born charges with their ground state (5 atoms, 243 k-points, 576-point k-mesh for the density and further k-points of its own for the field's response): 25 s on 16 vCPUs (AMD EPYC)."]}}